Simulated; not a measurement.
{"material": "amorphous In₅₆Ga₃₀Zn₁₄ oxide", "family": "amorphous oxide semiconductors", "design": {"base": "In", "second": "Ga", "second_percent": 30, "third": "Zn", "third_percent": 14, "fourth": null, "fourth_percent": 0}, "nominal_atomic_percent": {"Ga": 12.35, "In": 23.05, "O": 58.85, "Zn": 5.76}, "method": "One cell of this glass, which learned potentials quenched from the melt and DFT then relaxed. One cell's values scatter about the glass's. Springs kept the hot anions from pairing. So fast a quench leaves more disorder than a real glass has, and the composition may really crystallise or unmix. VASP then calculated the cells in r²SCAN+rVV10 at one k-point, without spin. A cell counts as relaxed if no force is over 0.15 eV/Å. A learned potential proposes how the ions follow a strain or a field, and directions in which it slides are pinned. That can leave one cell's modulus a fifth too high. The moduli are Voigt's averages, an upper bound. Neighbours are counted within 1.32 times the cation's usual distance to its three nearest anions, and their means are over the cations. The mean bond length averages each kind of bond's median. The formation energy is from the elements' crystals and molecules, whose runs had their own cutoff and k-meshes, with no correction. The electrons' responses are plain r²SCAN's. The spectrum is of independent electrons on a finer mesh, with the empty bands raised by HSE06's shift. Tauc's line is fitted where α is 30,000 to 200,000 per cm, and no gap is given where it ends well below the cells' lowest transitions. The index is at 633 nm, from ε∞ in a finite field, with that spectrum's dispersion.", "check_against_measurements": {"summary": "Against measurements on dense films and bulk glasses of oxides and oxynitrides, this method's mean error, and its root-mean-square error in a change, were: density 1% low and 5% (45 cases); Young's modulus 18% low and 21% (29 cases); index 1% high and 3% (34 cases); dielectric constant κ 3% low and 37% (76 cases); Tauc gap 13% low and 23% (31 cases, and 1 with no value). Over amorphous materials of all sorts, they were 1% high and 2% for 50 bond lengths, and 1% high and 13% for 53 coordination numbers. No formation energy or thermal conductivity was compared.", "properties": {"density": {"bar": "met", "least_change_taken_as_resolved": "12%"}, "Young's modulus": {"bar": "missed, with an error in a change of 21% (23% among films), against a bar of 11% and 64% for predicting no change", "least_change_taken_as_resolved": "26%"}, "refractive index": {"bar": "missed, with an error in a change of 4.1% among films, against a bar of 3.5% and 19% for predicting no change", "least_change_taken_as_resolved": "7%"}, "dielectric constant κ": {"bar": "missed, with an error in a change of 37% (45% among films), against a bar of 15% and 90% for predicting no change", "least_change_taken_as_resolved": "57%"}, "mean bond length": {"bar": "missed, with an error in a change of 2.7% among films, against a bar of 2% and 22% for predicting no change", "least_change_taken_as_resolved": "4%"}, "mean coordination number": {"bar": "missed, with an error in a change of 13% (15% among films), against a bar of 10% and 69% for predicting no change", "least_change_taken_as_resolved": "17%"}}}, "atoms_in_the_cell": {"Ga": 12, "In": 24, "O": 60, "Zn": 6}, "density_g_per_cm3": 6.45, "youngs_modulus_gpa": 127.044, "mean_coordination": 5.214, "mean_bond_length_angstrom": 2.078, "formation_energy_ev_per_atom": -1.858, "bulk_modulus_gpa": 128.247, "shear_modulus_gpa": 47.586, "failures": [], "structure_from_the_learned_potential": {"cubic_cell_side_angstrom": 10.864, "positions_angstrom": {"Ga": [[2.138, 2.936, 6.869], [8.009, 6.492, 2.18], [7.892, 0.982, 6.196], [2.216, 1.146, 4.348], [6.9, 8.96, 9.595], [5.572, 7.381, 4.271], [2.091, 9.705, 1.788], [2.855, 7.306, 9.408], [10.2, 7.235, 4.184], [4.024, 9.85, 10.366], [10.076, 9.377, 9.376], [4.424, 4.705, 7.672]], "In": [[7.71, 1.599, 2.884], [9.513, 9.494, 1.565], [5.919, 4.341, 2.224], [4.733, 7.951, 7.256], [0.503, 6.606, 1.187], [7.22, 3.39, 8.404], [1.35, 1.537, 0.935], [2.521, 5.265, 4.606], [4.448, 2.85, 10.12], [7.563, 5.305, 5.635], [2.072, 10.408, 7.561], [7.769, 8.475, 6.449], [3.446, 6.93, 1.674], [9.267, 6.365, 9.332], [1.312, 4.278, 9.714], [10.196, 10.431, 5.028], [10.501, 2.909, 3.992], [0.461, 7.514, 7.081], [5.048, 10.516, 4.719], [7.163, 0.948, 10.674], [10.279, 4.33, 6.847], [2.353, 8.505, 4.639], [5.082, 2.98, 5.061], [10.022, 1.685, 8.953]], "O": [[1.082, 3.878, 5.42], [0.903, 9.369, 6.03], [1.648, 8.016, 2.525], [0.498, 10.557, 1.354], [4.159, 4.251, 3.471], [8.486, 5.016, 7.866], [8.389, 10.14, 9.749], [2.642, 1.243, 6.353], [3.65, 0.043, 8.888], [2.107, 6.123, 10.598], [6.01, 0.141, 2.881], [6.075, 4.039, 6.638], [0.144, 2.629, 10.574], [9.215, 4.183, 5.121], [0.467, 1.22, 4.911], [5.934, 1.698, 9.067], [9.361, 2.848, 2.307], [5.566, 4.504, 9.238], [10.316, 5.243, 10.762], [8.739, 1.135, 4.578], [6.326, 9.385, 7.847], [8.782, 10.259, 6.553], [9.809, 6.318, 2.649], [7.561, 5.116, 1.022], [5.871, 9.994, 10.845], [9.565, 8.094, 8.122], [8.371, 2.608, 10.077], [4.84, 8.145, 2.687], [4.049, 1.474, 4.043], [4.793, 5.561, 0.927], [8.635, 2.147, 7.394], [3.797, 6.961, 4.875], [8.301, 0.301, 1.41], [1.95, 5.488, 2.479], [0.247, 10.791, 8.81], [3.531, 6.314, 7.838], [6.44, 8.965, 4.792], [6.698, 3.174, 3.761], [1.757, 8.434, 8.449], [10.296, 8.203, 0.001], [5.677, 2.394, 1.001], [6.82, 6.075, 3.642], [2.568, 10.287, 3.582], [9.083, 7.013, 5.634], [7.799, 8.226, 1.675], [2.707, 3.164, 0.335], [0.562, 2.958, 7.945], [2.916, 8.654, 0.4], [6.276, 6.877, 6.289], [3.773, 9.482, 6.15], [3.221, 0.296, 0.944], [9.98, 8.987, 3.595], [7.33, 7.189, 9.692], [3.099, 3.523, 8.529], [1.618, 2.355, 2.887], [0.34, 5.712, 8.148], [4.528, 8.166, 9.396], [0.959, 6.833, 5.086], [6.02, 1.023, 6.115], [3.538, 4.034, 6.102]], "Zn": [[6.253, 9.314, 1.967], [6.128, 5.962, 10.491], [2.809, 3.788, 2.146], [5.276, 0.308, 7.835], [4.549, 1.15, 2.088], [9.273, 3.721, 0.632]]}}, "structure_relaxed_by_dft": {"cubic_cell_side_angstrom": 10.838, "positions_angstrom": {"Ga": [[2.125, 2.922, 6.853], [7.994, 6.473, 2.159], [7.862, 0.989, 6.185], [2.204, 1.147, 4.335], [6.89, 8.955, 9.568], [5.563, 7.369, 4.273], [2.096, 9.671, 1.784], [2.856, 7.283, 9.406], [10.175, 7.202, 4.181], [4.019, 9.825, 10.348], [10.072, 9.35, 9.35], [4.408, 4.7, 7.647]], "In": [[7.684, 1.598, 2.868], [9.497, 9.469, 1.566], [5.914, 4.334, 2.212], [4.717, 7.94, 7.244], [0.502, 6.575, 1.188], [7.196, 3.395, 8.386], [1.346, 1.528, 0.923], [2.506, 5.248, 4.599], [4.433, 2.837, 10.088], [7.537, 5.287, 5.603], [2.069, 10.384, 7.538], [7.753, 8.458, 6.444], [3.439, 6.892, 1.695], [9.251, 6.349, 9.317], [1.299, 4.257, 9.692], [10.16, 10.404, 5.027], [10.482, 2.91, 3.974], [0.481, 7.475, 7.077], [5.023, 10.499, 4.69], [7.148, 0.957, 10.648], [10.232, 4.297, 6.834], [2.337, 8.483, 4.631], [5.067, 2.973, 5.048], [9.981, 1.665, 8.934]], "O": [[1.071, 3.864, 5.411], [0.894, 9.339, 6.019], [1.643, 7.986, 2.536], [0.498, 10.527, 1.359], [4.158, 4.262, 3.46], [8.459, 5.013, 7.853], [8.387, 10.146, 9.706], [2.662, 1.233, 6.334], [3.629, 0.053, 8.875], [2.107, 6.085, 10.587], [5.995, 0.145, 2.865], [6.058, 4.036, 6.62], [0.135, 2.611, 10.546], [9.191, 4.179, 5.09], [0.457, 1.222, 4.919], [5.916, 1.697, 9.039], [9.33, 2.849, 2.304], [5.54, 4.498, 9.22], [10.296, 5.221, 10.739], [8.705, 1.113, 4.557], [6.308, 9.38, 7.82], [8.764, 10.245, 6.571], [9.79, 6.282, 2.642], [7.546, 5.1, 0.995], [5.866, 9.99, 10.825], [9.55, 8.07, 8.09], [8.343, 2.609, 10.046], [4.824, 8.133, 2.682], [4.036, 1.489, 4.008], [4.787, 5.553, 0.922], [8.622, 2.171, 7.364], [3.784, 6.947, 4.868], [8.3, 0.307, 1.399], [1.923, 5.456, 2.488], [0.271, 10.77, 8.794], [3.505, 6.307, 7.818], [6.433, 8.962, 4.786], [6.687, 3.173, 3.759], [1.763, 8.42, 8.438], [10.28, 8.168, 0.001], [5.677, 2.397, 0.993], [6.798, 6.058, 3.618], [2.583, 10.262, 3.578], [9.038, 6.988, 5.615], [7.784, 8.212, 1.656], [2.706, 3.139, 0.34], [0.548, 2.93, 7.927], [2.907, 8.606, 0.394], [6.249, 6.858, 6.27], [3.759, 9.467, 6.138], [3.217, 0.285, 0.933], [9.967, 8.958, 3.588], [7.328, 7.185, 9.671], [3.08, 3.515, 8.513], [1.598, 2.347, 2.874], [0.344, 5.678, 8.135], [4.55, 8.134, 9.389], [0.96, 6.799, 5.088], [5.987, 1.037, 6.087], [3.524, 4.026, 6.081]], "Zn": [[6.237, 9.293, 1.957], [6.107, 5.965, 10.448], [2.817, 3.77, 2.142], [5.243, 0.319, 7.801], [4.533, 1.168, 2.072], [9.257, 3.706, 0.626]]}}, "run_times": ["melt and quench on the learned potential PET-MAD-S 1.6 (with VASP's single points, to correct its pressure), 6 runs (100 to 102 atoms): 2,050 to 3,618 s each on 16 vCPUs (AMD EPYC, Intel Xeon).", "r²SCAN+rVV10 relaxation in VASP, 6 runs (100 to 102 atoms): 979 to 7,074 s each on 16 vCPUs (AMD EPYC, Intel Xeon).", "r²SCAN response to a field in VASP, 4 runs (102 atoms): 2,466 to 5,216 s each on 16 vCPUs (AMD EPYC, Intel Xeon).", "r²SCAN+rVV10 force constants in VASP, 4 runs (102 atoms): 1,653 to 2,202 s each on 16 vCPUs (AMD EPYC, Intel Xeon).", "r²SCAN+rVV10 elastic constants in VASP, 6 runs (100 to 102 atoms): 2,555 to 4,734 s each on 16 vCPUs (AMD EPYC, Intel Xeon).", "HSE06 levels in VASP, 4 runs (102 atoms): 303 to 519 s each on 16 vCPUs (AMD EPYC, Intel Xeon).", "r²SCAN optical spectrum in VASP, 4 runs (102 atoms): 1,599 to 2,209 s each on 16 vCPUs (AMD EPYC, Intel Xeon)."]}